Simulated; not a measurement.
{"formula": "Ag6TaVS8", "space_group": "P-4m2", "property": "Pockels effect", "method": {"name": "r²SCAN perturbation theory for χ⁽²⁾, the Raman tensors and the Born charges, and r²SCAN+rVV10 finite displacements for the vibrations at Γ, in a clamped cell at 0 K and at low optical frequency", "program": "The DFT code, with our own scripts for combining those by Veithen, Gonze and Ghosez's formula", "known_error": "In our tests on three crystals whose gaps in r²SCAN are under 1.5 eV, CdSe's r was 0.9 times the measured one, GaAs's 1.4 times, and CuCl's had the wrong sign."}, "notes": ["r is in Voigt's notation, with x, y and z along a, b and c. Symmetry gives the entries that aren't listed, and all change sign in the inverted crystal.", "Each largest value is over all polarisations of the light and directions of the field. The field's sense, which isn't given, is the one that makes r positive, and its parts' signs follow that.", "A field E changes the refractive index n by −n³rE/2.", "The values leave out spin–orbit coupling.", "The remaining notes are on the crystal's structure and ground state.", "r²SCAN+rVV10 puts Cu's and Ag's filled d levels too high, so such a compound's gap is typically 0.6 to 1.1 eV too narrow, and can close."], "values": {"largest_r_pm_per_V": 0.26, "largest_n3r_pm_per_V": 2.95, "largest_n3r_over_the_permittivity_along_the_field_pm_per_V": 0.55, "of_the_largest_r": {"light_polarised": "at θ = 61° from z and φ = 0° from x", "field": "at θ = 44° from z and φ = 0° from x", "electrons_part_pm_per_V": 0.01, "ions_part_pm_per_V": 0.25, "clamped_permittivity_along_the_field": 5.41, "vibrations_that_give_most": [{"frequency_cm-1": 150, "part_pm_per_V": 0.12, "kinetic_energy": "42% on S, 36% on V and 22% on Ag"}, {"frequency_cm-1": 144, "part_pm_per_V": 0.1, "kinetic_energy": "39% on S, 34% on V and 27% on Ag"}, {"frequency_cm-1": 94, "part_pm_per_V": 0.08, "kinetic_energy": "73% on Ag and 24% on Ta"}]}, "r_pm_per_V": {"r13": -0.25, "r51": -0.21}, "electrons_parts_pm_per_V": {"r13": -0.01, "r51": -0.01}, "ions_parts_pm_per_V": {"r13": -0.24, "r51": -0.2}, "refractive_indices_for_light_polarised": {"across c": 2.233, "along c": 2.232}}, "structure": {"cell": {"a": 8.437, "c": 5.973}, "sites": [["Ag", "1a", 0, 0, 0], ["Ag", "1b", 0.5, 0.5, 0], ["Ag", "4i", 0.2479, 0.2479, 0.5], ["Ta", "1c", 0.5, 0.5, 0.5], ["V", "1d", 0, 0, 0.5], ["S", "4j", 0.2159, 0, 0.2827], ["S", "4k", 0.2738, 0.5, 0.2752]], "relaxed_in": "r²SCAN+rVV10", "starting_structure": "a calculated one from the Open Quantum Materials Database"}, "ground_state": {"method": "r²SCAN+rVV10", "program": "dft", "energy_above_hull_meV_per_atom": 46, "magnetic_order": "none"}, "notes_on_the_results": {"notes": ["The electrons' response keeps r²SCAN's own gap, which is about 1.0 eV on its k-mesh, though a mesh can miss the band edges. The cell is clamped, as above its acoustic resonances, so the part that a piezoelectric strain adds is left out.", "The product n³r is largest for about the same light and field as r.", "The ratio of n³r to the clamped permittivity along the field is largest for about the same light and field as r."]}, "run_times": {"this_property": ["r²SCAN DFPT Raman tensors and χ⁽²⁾ with their ground state (16 atoms, 36 k-points, further k-points of its own for the field's response): 6.4 min on 16 vCPUs (AMD EPYC).", "r²SCAN+rVV10 finite-difference Γ-point phonons with their ground state (16 atoms, 54 k-points): 1.9 min on 16 vCPUs (AMD EPYC).", "r²SCAN DFPT permittivity and Born charges with their ground state (16 atoms, 54 k-points, further k-points of its own for the field's response): 21 s on 16 vCPUs (AMD EPYC).", "Together these used 2.3 vCPU-hours."]}}